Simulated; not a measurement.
{"formula": "Ca3Rh3Ge8", "space_group": "C2/m", "property": "electric field gradients and quadrupole couplings", "method": {"name": "r²SCAN", "program": "dft", "known_error": "In our tests on 74 crystals, 83 quadrupole couplings of various elements lay typically 10% from the measured ones, and within 25% four times in five, though small ones can be far off."}, "notes": ["The gradients are for atoms at rest. Vzz is the tensor's principal value of largest size. A coupling is the size of eQVzz/h, for the isotope's tabulated quadrupole moment Q (Stone, IAEA, INDC(NDS)-0833, 2021). A site's number counts its element's sites in the structure's order."], "caution": "Some of these results are doubtful; see the notes after them.", "structure": {"cell": {"a": 15.793, "b": 4.358, "c": 8.571, "beta": 117.99}, "sites": [["Ca", "2a", 0, 0, 0], ["Ca", "4i", 0.287, 0, 0.3256], ["Rh", "2c", 0, 0, 0.5], ["Rh", "4i", 0.3213, 0, 0.9915], ["Ge", "4i", 0.1245, 0, 0.4037], ["Ge", "4i", 0.1456, 0, 0.8519], ["Ge", "4i", 0.3614, 0, 0.7446], ["Ge", "4i", 0.481, 0, 0.3006]], "relaxed_in": "r²SCAN", "starting_structure": "a calculated one from the Alexandria database"}, "values": {"sites": {"Ca1": {"Vzz_1e21_V_per_m2": -1.47, "asymmetry": 0.48, "Vzz_axis": "at 23° to its shortest bond (to Ge)", "isotope": "43Ca", "quadrupole_coupling_size_MHz": 1.45, "highest_NQR_line_MHz": 0.304}, "Ca2": {"Vzz_1e21_V_per_m2": 1.57, "asymmetry": 0.94, "Vzz_axis": "at 37° to its shortest bond (to Ge)", "isotope": "43Ca", "quadrupole_coupling_size_MHz": 1.55, "highest_NQR_line_MHz": 0.3}, "Rh1": {"Vzz_1e21_V_per_m2": -1.86, "asymmetry": 0.97}, "Rh2": {"Vzz_1e21_V_per_m2": -6.64, "asymmetry": 0.77}, "Ge1": {"Vzz_1e21_V_per_m2": 9.68, "asymmetry": 0.75, "isotope": "73Ge", "quadrupole_coupling_size_MHz": 45.9, "highest_NQR_line_MHz": 7.28}, "Ge2": {"Vzz_1e21_V_per_m2": 4.08, "asymmetry": 0.44, "isotope": "73Ge", "quadrupole_coupling_size_MHz": 19.4, "highest_NQR_line_MHz": 3.17}, "Ge3": {"Vzz_1e21_V_per_m2": -6.49, "asymmetry": 0.14, "isotope": "73Ge", "quadrupole_coupling_size_MHz": 30.8, "highest_NQR_line_MHz": 5.12}, "Ge4": {"Vzz_1e21_V_per_m2": -3.97, "asymmetry": 0.34, "isotope": "73Ge", "quadrupole_coupling_size_MHz": 18.8, "highest_NQR_line_MHz": 3.1}}}, "ground_state": {"method": "r²SCAN", "program": "dft", "energy_above_hull_meV_per_atom": 144, "magnetic_order": "none"}, "notes_on_the_results": {"notes": ["At Rh1, Rh2, Ge1, Ge2, Ge3 and Ge4, a coarser mesh of k-points may change the gradient by up to a quarter, or by 0.04 × 10²¹ V/m² where it is small.", "Where the asymmetry is near 1, Vzz's sign and axis say little."]}, "run_times": {"this_property": ["r²SCAN single point with electric field gradients, 2 runs (14 atoms): 23 s (384 k-points) and 56 s (768 k-points) on 16 vCPUs (Intel Xeon)."]}}